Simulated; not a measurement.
{"formula": "MgZn2O3", "space_group": "Imm2", "property": "infrared spectrum", "method": {"name": "r²SCAN, from the harmonic vibrations at Γ and the Born charges", "program": "dft", "known_error": "In our tests of r²SCAN on 200 measured infrared and Raman lines of 41 crystals, half of the frequencies were within 1.6% and nine in ten within 7%, soft ones worst, but no intensity was compared with a measurement."}, "notes": ["By symmetry, the optical modes are 2A2, seen in Raman spectra alone; and 5A1 + 3B1 + 5B2, seen in both Raman and infrared spectra.", "Only a few kinds of bond are examined in naming a mode's motion, so it may also stretch others.", "The lines are at their harmonic, transverse frequencies. Stability away from Γ wasn't calculated. Intensities are areas, averaged over directions and for a mole of the formula as it's written. A relative one has the largest as 100, and is null where symmetry forbids the line. Brackets give the direction of the field that is absorbed. Only the main shares of the kinetic energy are given.", "The remaining notes are on the crystal's structure and ground state.", "The gap of an oxide of Zn, Cd, In or tetravalent Sn in r²SCAN is often half the real one."], "caution": "Some of these results are doubtful; see the notes after them.", "values": {"infrared_active_lines": 13, "strongest_line_cm-1": 445, "its_intensity_km_per_mol": 786, "total_intensity_km_per_mol": 2976, "highest_polar_longitudinal_frequency_cm-1": 638, "lines": [{"frequency_cm-1": 119, "symmetry": "A2", "relative_intensity": null, "raman_active": true, "kinetic_energy": "Zn 90%"}, {"frequency_cm-1": 168, "symmetry": "B1 (∥ a)", "relative_intensity": 0, "raman_active": true, "kinetic_energy": "Mg 49%, O 30%, Zn 21%"}, {"frequency_cm-1": 195, "symmetry": "A1 (∥ c)", "relative_intensity": 0, "raman_active": true, "kinetic_energy": "Zn 87%"}, {"frequency_cm-1": 199, "symmetry": "B2 (∥ b)", "relative_intensity": 0, "raman_active": true, "kinetic_energy": "Zn 88%"}, {"frequency_cm-1": 307, "symmetry": "B2 (∥ b)", "relative_intensity": 10, "raman_active": true, "kinetic_energy": "Mg 39%, Zn 39%, O 22%"}, {"frequency_cm-1": 307, "symmetry": "A1 (∥ c)", "relative_intensity": 10, "raman_active": true, "kinetic_energy": "Zn 39%, Mg 38%, O 23%"}, {"frequency_cm-1": 402, "symmetry": "B1 (∥ a)", "relative_intensity": 96, "raman_active": true, "kinetic_energy": "O 83%", "motion": "stretches Zn–O"}, {"frequency_cm-1": 443, "symmetry": "A2", "relative_intensity": null, "raman_active": true, "kinetic_energy": "O 90%", "motion": "stretches Zn–O"}, {"frequency_cm-1": 443, "symmetry": "A1 (∥ c)", "relative_intensity": 99, "raman_active": true, "kinetic_energy": "O 71%, Mg 23%", "motion": "stretches Zn–O"}, {"frequency_cm-1": 445, "symmetry": "B2 (∥ b)", "relative_intensity": 100, "raman_active": true, "kinetic_energy": "O 72%, Mg 22%", "motion": "stretches Zn–O"}, {"frequency_cm-1": 512, "symmetry": "A1 (∥ c)", "relative_intensity": 0, "raman_active": true, "kinetic_energy": "O 99%"}, {"frequency_cm-1": 527, "symmetry": "B2 (∥ b)", "relative_intensity": 0, "raman_active": true, "kinetic_energy": "O 97%", "motion": "stretches Zn–O"}, {"frequency_cm-1": 537, "symmetry": "B2 (∥ b)", "relative_intensity": 15, "raman_active": true, "kinetic_energy": "O 77%, Mg 22%", "motion": "stretches Mg–O"}, {"frequency_cm-1": 542, "symmetry": "A1 (∥ c)", "relative_intensity": 15, "raman_active": true, "kinetic_energy": "O 76%, Mg 22%", "motion": "stretches Mg–O and Zn–O"}, {"frequency_cm-1": 545, "symmetry": "B1 (∥ a)", "relative_intensity": 30, "raman_active": true, "kinetic_energy": "O 63%, Mg 37%", "motion": "stretches Mg–O"}]}, "structure": {"cell": {"a": 3.231, "b": 9.662, "c": 4.536}, "sites": [["Mg", "2a", 0, 0, 0], ["Zn", "4d", 0, 0.3333, 0.9961], ["O", "2b", 0, 0.5, 0.7443], ["O", "4d", 0, 0.1656, 0.7481]], "relaxed_in": "r²SCAN", "starting_structure": "a calculated one from the Alexandria database"}, "ground_state": {"method": "r²SCAN", "program": "dft", "energy_above_hull_meV_per_atom": 47, "magnetic_order": "none"}, "notes_on_the_results": {"notes": ["The second strongest line, at 443 cm⁻¹, is 99% as strong as the strongest, so a small error could make them change places.", "The Born charges, as means over directions and each element's atoms, are 1.90 for Mg, 2.03 for Zn and −1.98 for O."]}, "run_times": {"this_property": ["r²SCAN DFPT Γ-point phonons, permittivity and Born charges with their ground state (6 atoms, 192 k-points, further k-points of its own for the field's response): 48 s on 4 vCPUs (Intel Xeon 6975P-C)."]}}